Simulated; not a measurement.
{"formula": "ZrN", "space_group": "Fm-3m", "property": "relaxed structure and ground state", "method": {"name": "vdW-DF2", "program": "VASP 6.6.1", "in_general": "The crystal is relaxed with density functional theory in VASP, a plane-wave PAW code, using vdW-DF2, a nonlocal van der Waals functional, with spin. DFT starts from a learned potential's guess (PET-MAD or PET-OMat) where that lies near the starting structure, and from the starting structure too where the guess goes far. A few collinear magnetic orders are tried wherever a moment survives, and the relaxation keeps the starting symmetry unless such an order lowers it. All this is at 0 K, for perfectly ordered crystals, without zero-point energy, spin–orbit coupling or a Hubbard U. VASP gives the energies, forces and stresses, and our own optimiser moves the atoms and the cell, with the stress corrected for the finite cutoff."}, "structure": {"cell": {"a": 4.684}, "sites": [["Zr", "4a", 0, 0, 0], ["N", "4b", 0.5, 0.5, 0.5]], "relaxed_in": "vdW-DF2", "starting_structure": "a measured one from the Crystallography Open Database", "before_relaxation": {"space_group": "Fm-3m", "cell": {"a": 4.578}, "sites": [["Zr", "4a", 0, 0, 0], ["N", "4b", 0.5, 0.5, 0.5]]}}, "values": {"volume_Å3_per_atom": 12.85, "density_g_per_cm3": 6.8, "formation_energy_eV_per_atom": -1.699, "band_gap_eV": 0.0, "magnetic_order": "none"}, "measured": ["Measured at an unlisted temperature: a = 4.578 Å (Monatshefte für Chemie 106, 1137, 1975; COD 1538058). The relaxed volume is 7.1% larger."], "notes_on_the_results": {"notes": ["Relaxed ZrN: space group Fm-3m, 2 atoms in the primitive cell, 12.85 Å³ per atom, 6.80 g/cm³", "Neighbours: Zr has 6 N at 2.34 Å and 12 Zr at 3.31 Å [ZrN₆ octahedron]. N has 6 Zr at 2.34 Å.", "Formation energy: −1.699 eV per atom, from hcp Zr (space group P6_3/mmc) and N₂ molecules.", "Magnetism: no moments. No lower state came from starting with parallel spins.", "Band gap (vdW-DF2): none, so it is a metal. The density of states at the Fermi level, averaged over about 0.1 eV, is 0.37 per eV per atom."]}, "run_times": {"this_calculation": ["VASP, vdW-DF2 single point, 3 runs (2 atoms, light settings): from 12 s (12×12×12 k-mesh) to 25 s (6×6×6 k-mesh, spin-polarised) on 16 vCPUs, summing to 55 s.", "The learned potential PET-OMat, finite-difference Hessian to precondition DFT's relaxation, 2 runs (2 atoms): 13 to 14 s each on 4 vCPUs (Intel Xeon).", "VASP, vdW-DF2 relaxation, 2 runs (2 atoms, 3 steps): 39 s (12×12×12 k-mesh) and 49 s (16×16×16 k-mesh) on 16 vCPUs (AMD EPYC).", "VASP, vdW-DF2 single point with band energies (2 atoms, 12×12×12 k-mesh, bands at 145 k-points): 24 s on 16 vCPUs (AMD EPYC).", "Together these used 46 vCPU-minutes."]}}